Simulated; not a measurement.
{"material": "amorphous SiO₂/largely crystalline HfO₂ with an oxide layer of 75% Dy and 25% Ba", "family": "dipole layers between amorphous silica and largely crystalline hafnia", "design": {"dopant": "Dy", "codopant": "Ba", "share": 25}, "added_cations_1e14_per_cm2": {"Ba": 1.81, "Dy": 5.44}, "method": "Learned potentials made this structure. NEP89 quenched the two films, and PET-MAD relaxed them, and then, with every mass set to 25 u, melted the middle of the stack at 5000 K, held it at 3200 K for 4.5 ps, cooled it to 1400 K in 9 ps and then to 100 K, and relaxed it. r²SCAN in our DFT code at 500 eV (PAW, Γ point, dipole correction) then relaxed it for up to 12 steps, towards 0.12 eV/Å. Atoms tagged 0 stayed where the potentials put them, and those tagged 2 moved as one body. The undoped stacks' and crystalline oxides' values were calculated beforehand in our DFT code, with the same PAW files. A threshold shift is the vacuum step of a blank, which is the same stack with a layer of HfO₂, less this stack's. The learned potential is poor for open 4f shells, so it melted Y in place of Dy, and only the DFT relaxation tells the two apart. There Dy is trivalent, with its 4f electrons held in the core, so their levels are left out of the gap.", "check_against_measurements": "This method missed its check: for six elements, differences between mean shifts were 0.32 V off, where 0.25 was allowed and predicting no change gives 0.44. That supports a large change's direction, and not its size. The other quantities are unchecked. No measured shift was compared for Ba. Measured with Dy alone, in other stacks: about −0.25 V from a 1 nm cap, of which an unknown share reached the interface (Van Elshocht et al., Journal of Vacuum Science and Technology B 27, 209, 2009).", "limits": "There is no silicon channel, gate metal or fixed charge, and the layer was put at the interface by hand. The potentials have no explicit long-range electrostatics. PET-MAD's energies favour large dipoles more than r²SCAN's do, so it probably exaggerates differences between layers. The slab's free faces can set its gap. The melt's height is fixed by an assumed volume for each oxide, which the added thickness mostly repeats.", "note": "This is one small glass. Its step scatters from glass to glass by 0.6 to 1.2 V, depending on the layer, so only the mean of many is a prediction. A state's shares are as our DFT code divides it among the atoms, and another division would give other shares.", "caution": "Some of these results are doubtful; see the notes after them.", "zero_of_the_shifts": "The blank only adds HfO₂ to HfO₂, which should shift nothing, yet its vacuum step lies 0.26 ± 0.05 V from that of the stack with no layer, for an unknown cause. So the zero of these shifts is unsure by about that much, and those from the blank were mostly more negative than the measured ones.", "threshold_shift_of_all_cells_V": {"mean": -0.667, "standard_error": 0.075, "cells": 128, "mean_from_the_stack_with_no_layer": -0.402}, "r2SCAN": {"vacuum_step_hafnia_less_silica_eV": -0.713, "slab_gap_eV": 3.125, "highest_filled_state_shares": {"Si": 0.0, "O": 0.94, "Hf": 0.01, "Dy": 0.04, "Ba": 0.0}, "lowest_empty_state_shares": {"Si": 0.0, "O": 0.48, "Hf": 0.52, "Dy": 0.0, "Ba": 0.0}, "threshold_shift_V": -0.447, "largest_force_left_eV_per_angstrom": 0.099, "dopants": {"Ba": {"effective_coordination_number": 6.38, "oxygen_bond_angstrom": 2.801, "share_of_its_oxygens_on_Si": 0.62, "share_of_its_oxygens_on_Hf": 0.46}, "Dy": {"effective_coordination_number": 5.93, "oxygen_bond_angstrom": 2.286, "share_of_its_oxygens_on_Si": 0.24, "share_of_its_oxygens_on_Hf": 0.79}}, "Si_O_Si_bridges": 45, "oxygens_on_one_Si": 6, "O_O_bonds": 0}, "structure_from_the_learned_potentials": {"cell_angstrom": [10.5, 10.5, 30.0], "elements": "Si Si O O Si O Si O Si Si O O O O O O Si O O Si O O Si O O O O O Si O O O O Si O O Si Si O O Si O Si Si O O Si Si O O O O O O Si O O O O O O O Si O O Si O Si Si O O Si O O O O O O Hf O Hf O O O Hf O O O O O O O Hf O O Hf O O O Hf O Hf Hf Hf Hf O Hf O Hf Hf O Hf O O O O O Hf O O Hf Hf O O Hf Hf O O O O O O O O O Hf Hf O O O Hf O Hf Hf Dy O O O O Ba O O O Dy O Dy O Dy O Dy O Ba Dy", "tags": "0101000011100001110111100100111111100110000111000101011000111001111011102221111221112111112212221111212212212112212121122121211112111222112111121111111111111111111", "positions_angstrom": [[4.026, 0.804, 6.343], [7.751, 3.954, 12.09], [7.85, 9.579, 5.497], [8.245, 6.784, 9.926], [6.425, 9.243, 6.255], [7.815, 1.216, 8.711], [9.622, 6.257, 6.172], [5.628, 2.714, 8.99], [5.424, 6.352, 11.619], [2.628, 2.561, 10.839], [1.216, 5.637, 11.888], [0.784, 2.546, 5.652], [5.471, 4.987, 5.703], [0.204, 5.222, 5.472], [9.85, 6.064, 7.791], [5.875, 7.349, 10.368], [6.832, 1.994, 9.812], [1.88, 9.913, 9.702], [6.724, 6.075, 7.764], [6.749, 6.398, 9.354], [10.332, 4.437, 9.902], [3.638, 3.729, 10.361], [0.269, 4.368, 11.465], [9.876, 7.841, 5.825], [8.093, 5.905, 5.663], [4.773, 9.678, 12.157], [2.8, 4.302, 5.591], [1.184, 4.244, 7.665], [8.55, 9.19, 13.603], [6.068, 1.026, 10.867], [1.76, 6.07, 9.387], [2.084, 1.975, 9.464], [7.442, 3.18, 13.446], [4.763, 4.02, 9.245], [5.872, 5.061, 9.823], [3.598, 0.368, 7.876], [8.024, 10.09, 8.62], [2.338, 6.354, 10.9], [5.358, 7.272, 12.948], [4.524, 2.376, 6.187], [1.084, 0.961, 5.955], [5.212, 10.276, 5.871], [9.383, 9.387, 6.067], [8.883, 8.137, 10.672], [9.343, 4.394, 12.216], [3.505, 1.512, 11.717], [1.238, 4.073, 6.053], [2.177, 0.593, 8.665], [4.113, 4.438, 7.844], [4.487, 8.948, 14.726], [6.049, 7.687, 5.856], [3.853, 5.93, 11.373], [2.629, 0.649, 5.475], [8.148, 9.457, 10.076], [4.973, 0.78, 12.046], [6.734, 9.429, 7.857], [9.28, 9.691, 7.672], [1.032, 0.646, 7.543], [7.634, 3.1, 10.702], [1.348, 3.114, 11.713], [2.343, 7.91, 11.255], [10.432, 10.447, 5.374], [4.257, 4.004, 6.287], [6.91, 9.424, 13.738], [10.036, 8.889, 17.35], [1.229, 9.094, 10.959], [10.45, 8.22, 10.329], [0.467, 5.274, 8.685], [5.392, 8.834, 13.42], [3.127, 7.532, 16.636], [0.952, 9.803, 12.324], [6.55, 6.152, 6.17], [5.195, 9.773, 23.814], [7.661, 8.354, 22.472], [2.646, 9.897, 23.927], [5.963, 1.53, 18.393], [4.731, 3.614, 15.338], [10.351, 1.243, 21.904], [9.012, 3.476, 16.903], [10.168, 9.924, 23.97], [9.497, 1.35, 23.618], [1.908, 8.376, 18.664], [10.431, 8.109, 21.892], [4.771, 6.846, 19.205], [9.264, 4.688, 23.485], [0.716, 0.98, 18.148], [3.072, 4.76, 18.078], [7.329, 6.528, 20.596], [5.126, 9.506, 17.542], [8.433, 5.159, 18.278], [2.757, 6.554, 23.855], [7.685, 4.502, 22.301], [6.961, 10.007, 18.215], [0.26, 3.013, 23.764], [8.13, 6.38, 23.945], [6.417, 9.958, 22.244], [9.765, 1.959, 15.891], [0.821, 3.031, 20.275], [5.013, 5.101, 21.788], [1.802, 6.432, 17.664], [5.225, 1.298, 22.009], [3.571, 8.176, 20.032], [3.9, 8.236, 23.366], [1.59, 3.009, 22.238], [10.002, 10.434, 15.936], [2.413, 8.263, 21.952], [1.302, 9.96, 22.321], [7.05, 7.001, 15.169], [3.952, 1.05, 23.618], [10.078, 1.197, 19.742], [7.236, 7.883, 17.913], [9.322, 8.029, 23.522], [0.07, 6.44, 23.826], [2.492, 6.439, 20.271], [2.49, 4.802, 22.011], [6.271, 10.246, 20.265], [5.478, 1.74, 24.626], [3.919, 4.902, 19.996], [9.014, 0.237, 13.899], [8.348, 2.96, 24.326], [6.626, 6.328, 22.428], [9.919, 4.628, 19.608], [7.736, 0.87, 22.896], [10.365, 4.956, 21.741], [4.02, 4.937, 23.52], [6.71, 6.042, 18.818], [7.079, 2.946, 16.379], [4.935, 8.345, 21.638], [9.481, 8.549, 14.777], [3.176, 3.014, 23.689], [0.857, 10.033, 20.376], [0.011, 6.597, 19.196], [5.656, 4.267, 19.185], [5.248, 6.766, 23.802], [2.43, 1.145, 22.097], [1.383, 6.464, 22.257], [5.243, 3.329, 17.235], [8.858, 10.114, 19.415], [5.708, 4.293, 24.306], [3.533, 2.868, 20.073], [4.772, 1.207, 19.916], [3.533, 10.22, 19.602], [10.4, 8.622, 19.255], [6.537, 2.807, 23.387], [5.336, 7.624, 16.408], [5.35, 1.312, 13.504], [0.384, 4.256, 17.871], [8.784, 4.889, 15.586], [1.496, 10.308, 15.62], [2.98, 1.969, 14.532], [8.682, 8.245, 12.273], [6.617, 5.232, 12.189], [7.881, 0.048, 16.532], [8.941, 7.003, 16.321], [8.999, 2.776, 19.066], [2.915, 9.96, 17.312], [3.572, 1.831, 17.188], [6.672, 4.896, 14.872], [0.647, 6.504, 16.154], [7.242, 1.343, 14.699], [5.83, 5.408, 16.932], [1.778, 8.028, 14.203], [1.991, 2.8, 18.327]]}, "structure_after_r2SCAN": {"cell_angstrom": [10.5, 10.5, 30.0], "elements": "Si Si O O Si O Si O Si Si O O O O O O Si O O Si O O Si O O O O O Si O O O O Si O O Si Si O O Si O Si Si O O Si Si O O O O O O Si O O O O O O O Si O O Si O Si Si O O Si O O O O O O Hf O Hf O O O Hf O O O O O O O Hf O O Hf O O O Hf O Hf Hf Hf Hf O Hf O Hf Hf O Hf O O O O O Hf O O Hf Hf O O Hf Hf O O O O O O O O O Hf Hf O O O Hf O Hf Hf Dy O O O O Ba O O O Dy O Dy O Dy O Dy O Ba Dy", "tags": "0101000011100001110111100100111111100110000111000101011000111001111011102221111221112111112212221111212212212112212121122121211112111222112111121111111111111111111", "positions_angstrom": [[4.026, 0.804, 6.343], [7.658, 3.94, 12.11], [7.85, 9.579, 5.497], [8.233, 6.805, 9.925], [6.425, 9.243, 6.255], [7.815, 1.216, 8.711], [9.622, 6.257, 6.172], [5.628, 2.714, 8.99], [5.343, 6.316, 11.506], [2.569, 2.559, 10.789], [1.135, 5.627, 11.876], [0.784, 2.546, 5.652], [5.471, 4.987, 5.703], [0.204, 5.222, 5.472], [9.85, 6.064, 7.791], [5.839, 7.366, 10.306], [6.812, 1.973, 9.82], [1.888, 9.904, 9.7], [6.724, 6.075, 7.764], [6.745, 6.408, 9.343], [10.301, 4.435, 9.886], [3.626, 3.694, 10.353], [0.196, 4.344, 11.456], [9.876, 7.841, 5.825], [8.093, 5.905, 5.663], [4.607, 9.622, 12.013], [2.8, 4.302, 5.591], [1.184, 4.244, 7.665], [8.2, 9.123, 13.624], [6.016, 0.997, 10.848], [1.688, 6.135, 9.384], [2.029, 2.004, 9.4], [7.215, 3.159, 13.418], [4.748, 4.007, 9.246], [5.83, 5.083, 9.824], [3.598, 0.368, 7.876], [8.024, 10.09, 8.62], [2.25, 6.388, 10.905], [5.178, 7.204, 12.832], [4.524, 2.376, 6.187], [1.084, 0.961, 5.955], [5.212, 10.276, 5.871], [9.383, 9.387, 6.067], [8.822, 8.161, 10.708], [9.276, 4.34, 12.232], [3.402, 1.441, 11.594], [1.238, 4.073, 6.053], [2.177, 0.593, 8.665], [4.113, 4.438, 7.844], [4.047, 8.811, 14.533], [6.049, 7.687, 5.856], [3.769, 5.919, 11.225], [2.629, 0.649, 5.475], [8.116, 9.477, 10.083], [4.855, 0.717, 11.961], [6.734, 9.429, 7.857], [9.28, 9.691, 7.672], [1.032, 0.646, 7.543], [7.598, 3.081, 10.714], [1.291, 3.1, 11.677], [2.245, 7.921, 11.346], [10.432, 10.447, 5.374], [4.257, 4.004, 6.287], [6.575, 9.337, 13.713], [9.422, 8.765, 17.388], [1.222, 9.173, 11.009], [10.401, 8.303, 10.455], [0.467, 5.274, 8.685], [5.078, 8.744, 13.316], [2.514, 7.481, 16.57], [1.014, 9.972, 12.339], [6.55, 6.152, 6.17], [4.461, 9.656, 23.75], [6.927, 8.237, 22.408], [1.912, 9.78, 23.864], [5.362, 1.418, 18.326], [4.153, 3.437, 15.206], [9.6, 1.137, 21.831], [8.405, 3.414, 16.868], [9.435, 9.808, 23.906], [8.763, 1.234, 23.554], [1.264, 8.265, 18.642], [9.694, 8.003, 21.811], [4.098, 6.764, 19.097], [8.53, 4.571, 23.421], [-0.06, 0.866, 17.995], [2.388, 4.648, 18.012], [6.594, 6.41, 20.529], [4.522, 9.442, 17.393], [7.789, 5.087, 18.238], [2.023, 6.438, 23.791], [6.951, 4.385, 22.237], [6.334, 9.922, 18.144], [-0.473, 2.896, 23.7], [7.396, 6.263, 23.881], [5.683, 9.842, 22.18], [9.102, 1.897, 15.819], [0.142, 2.883, 20.185], [4.296, 4.954, 21.726], [1.2, 6.353, 17.626], [4.491, 1.181, 21.945], [2.911, 8.049, 19.991], [3.166, 8.12, 23.302], [0.856, 2.892, 22.174], [9.514, 10.385, 16.063], [1.679, 8.147, 21.888], [0.568, 9.843, 22.257], [6.49, 6.9, 15.139], [3.218, 0.934, 23.554], [9.367, 1.094, 19.676], [6.581, 7.784, 17.841], [8.588, 7.912, 23.458], [-0.664, 6.323, 23.762], [1.861, 6.313, 20.223], [1.757, 4.685, 21.947], [5.578, 10.122, 20.193], [4.744, 1.624, 24.562], [3.26, 4.762, 19.905], [8.7, 0.15, 13.898], [7.614, 2.843, 24.262], [5.892, 6.212, 22.364], [9.257, 4.513, 19.562], [7.002, 0.753, 22.833], [9.651, 4.809, 21.683], [3.286, 4.821, 23.456], [6.034, 5.944, 18.729], [6.492, 2.874, 16.303], [4.234, 8.208, 21.593], [9.02, 8.453, 14.846], [2.442, 2.898, 23.625], [0.193, 9.966, 20.301], [-0.606, 6.463, 19.201], [4.986, 4.163, 19.081], [4.515, 6.65, 23.738], [1.696, 1.029, 22.033], [0.65, 6.347, 22.193], [4.616, 3.204, 17.091], [8.179, 9.993, 19.393], [4.974, 4.176, 24.242], [2.848, 2.747, 19.98], [4.126, 1.105, 19.82], [2.893, 10.108, 19.535], [9.754, 8.495, 19.274], [5.804, 2.69, 23.323], [4.743, 7.542, 16.308], [5.124, 1.226, 13.445], [-0.278, 4.13, 17.822], [8.199, 4.831, 15.566], [0.962, 10.185, 15.605], [2.55, 1.558, 14.31], [8.506, 8.218, 12.292], [6.542, 5.232, 12.144], [7.348, -0.047, 16.517], [8.332, 6.926, 16.328], [8.3, 2.676, 19.021], [2.34, 9.824, 17.3], [2.953, 1.694, 17.15], [6.134, 4.795, 14.794], [0.049, 6.406, 16.139], [6.955, 1.306, 14.673], [5.172, 5.297, 16.816], [1.23, 7.906, 14.217], [1.333, 2.668, 18.233]]}, "notes_on_the_results": {"known_limit": "Where our DFT code holds a lanthanide's 4f shell in the core, it uses pslibrary's PAW files with an added f projector. That projector was set by agreement with VASP, so a repeat in VASP isn't wholly independent. "}, "run_times": ["melt and quench of 2 cells with the learned potential PET-MAD, 64 runs (163 atoms): 2,041 to 4,757 s each on 4 vCPUs (AMD EPYC, Intel Xeon).", "r²SCAN relaxation in our DFT code, 128 runs (163 atoms): 119 to 1,450 s each on 16 vCPUs (AMD EPYC, Intel Xeon).", "HSE06 single point in our DFT code, 4 runs (163 atoms): 458 to 1,595 s each on 16 vCPUs (AMD EPYC, Intel Xeon)."]}